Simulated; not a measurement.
{"material": "amorphous Co₄₉Ni₂₇Hf₁₆Ta₈", "nominal_atomic_percent": {"Co": 49.0, "Hf": 16.0, "Ni": 27.0, "Ta": 8.0}, "how_its_cells_were_made": "The learned potential PET-OMat-S 1.0 cooled 4 melts of about 100 atoms (starting temperature 1900 to 2200 K) at 17 to 50 K/ps, with its pressure corrected to DFT's, to 45% of their starting temperature, and then to 300 K in a few ps. VASP, in r²SCAN at one k-point, with collinear spin from a ferromagnetic start, then relaxed each glass's atoms and volume at 0 K. So fast a quench leaves more disorder than a real glass has, and the composition may really crystallise or unmix.", "cell": "Number 2 of 3. One cell's values scatter about the glass's.", "atoms_in_the_cell": {"Co": 50, "Hf": 16, "Ni": 27, "Ta": 8}, "structure": {"method": "A learned potential's quench, relaxed in r²SCAN by VASP.", "cubic_cell_side_angstrom": 10.911, "positions_angstrom": {"Co": [[6.51, 7.69, 10.29], [4.28, 6.35, 0.3], [1.69, 5.84, 0.22], [2.29, 7.88, 1.16], [9.81, 3.5, 3.53], [5.46, 10.11, 6.91], [9.88, 2.91, 9.81], [8.53, 8.78, 9.59], [1.8, 0.3, 8.23], [4.98, 5.52, 6.98], [5.57, 4.02, 5.07], [7.91, 4.9, 4.29], [9.71, 4.22, 5.86], [6.23, 9.61, 8.97], [1.67, 2.74, 2.44], [6.47, 2.52, 9.84], [1.24, 4.07, 7.4], [6.97, 0.14, 5.41], [0.2, 0.94, 10.06], [2.87, 2.39, 7.98], [8.1, 3.94, 10.8], [6.67, 1.05, 7.63], [7.2, 1.13, 1.19], [1.94, 1.9, 5.77], [0.48, 4.54, 1.95], [5.49, 3.94, 0.56], [7.08, 9.79, 0.45], [4.17, 2.83, 9.86], [1.01, 5.88, 8.83], [1.17, 0.84, 1.21], [10.36, 2.03, 5.3], [0.54, 10.88, 6.01], [3.19, 4.2, 1.08], [10.55, 8.68, 5.73], [3.16, 10.76, 6.5], [3.46, 4.93, 9.05], [2.44, 5.81, 2.57], [2.91, 0.79, 10.25], [5.48, 3.21, 7.62], [7.26, 4.84, 6.77], [4.54, 0.82, 8.46], [10.04, 9.92, 10.88], [10.32, 5.16, 10.9], [0.15, 1.16, 3.36], [5.23, 10.46, 1.99], [8.01, 2.94, 8.1], [7.44, 6.95, 3.34], [2.64, 7.36, 9.62], [10.89, 7.5, 10.23], [6.09, 6.31, 5.13]], "Hf": [[6.26, 5.17, 9.29], [0.64, 9.48, 2.66], [4.24, 1.89, 1.5], [8.86, 7.81, 1.2], [7.65, 2.59, 5.48], [7.18, 3.38, 2.41], [8.4, 0.65, 9.66], [1.47, 3.3, 10.24], [7.27, 9.83, 3.18], [1.37, 8.46, 7.53], [5.05, 5.42, 2.77], [1.3, 4.2, 4.69], [3.91, 8.35, 3.07], [9.56, 4.98, 8.29], [4.24, 8.01, 6.24], [8.22, 9.47, 7.07]], "Ni": [[0.22, 6.93, 1.97], [5.48, 0.48, 10.56], [10.45, 10.12, 8.39], [9.38, 10.66, 1.95], [3.6, 9.51, 8.59], [2.62, 6.18, 7.08], [2.23, 9.35, 4.94], [9.45, 10.56, 4.68], [3.65, 3.17, 3.8], [5.82, 1.42, 3.58], [6.93, 5.86, 0.94], [8.51, 6.47, 9.93], [8.97, 0.84, 6.85], [9.0, 5.18, 1.96], [9.49, 8.28, 3.67], [4.72, 7.27, 8.72], [0.23, 6.17, 6.43], [3.41, 3.92, 6.28], [3.57, 5.86, 4.81], [6.02, 7.91, 1.7], [9.81, 7.59, 7.99], [2.91, 10.28, 1.5], [4.8, 10.21, 4.58], [8.45, 1.39, 3.37], [10.19, 5.87, 3.95], [6.63, 8.53, 5.29], [7.06, 7.25, 7.79]], "Ta": [[10.86, 1.98, 7.77], [2.75, 0.59, 3.74], [9.89, 2.33, 1.28], [1.38, 7.17, 4.51], [4.42, 8.99, 10.88], [8.7, 6.76, 5.79], [1.5, 9.58, 10.36], [4.62, 1.7, 5.8]]}}, "density": {"method": "The volume that VASP's r²SCAN gave after the learned potential's quench.", "known_error": "Against 31 measured amorphous metals it was 3% high on average, and its root-mean-square error in a change was 9%.", "g_per_cm3": 11.3}}